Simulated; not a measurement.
{"formula": "FeCu6Zn5", "space_group": "Cmmm", "property": "magnetocrystalline anisotropy and orbital moments", "method": {"name": "r²SCAN with spin–orbit coupling, in the projected form, by second variation, summed by tetrahedra", "program": "dft", "known_error": "On 20 ferromagnetic metals in our tests, given their measured structures and orders, it had the measured easy direction for 16 and the anisotropy constant within a factor of two for 10, but another order can reverse its sign. r²SCAN has no unique form for spins that can tilt. On 60 random magnets with small cells, in the DFT code but with smearing, older PAW data and coarser k-meshes, the spin–orbit part in its multicollinear form, which we trust less, differed from the projected form's by a median of 21%, and had the other sign for 6. In the projected form, second variation came within 10% of self-consistent runs for 56 of the 58 of those that had both."}, "notes": ["These values belong to the calculated collinear order, which may well not be the real one, and another order would have others.", "The anisotropy field is 2K/M, the magnetic hardness is √(K/μ₀M²), and the bound on the energy product is for a coercivity as large as that field.", "The anisotropy is for 0 K, and includes the dipolar energy. We haven't tested the orbital moments against measurements.", "An element's sites are numbered as they come in the structure.", "The remaining notes are on the crystal's structure and ground state.", "r²SCAN puts the magnetic metals Cr, Fe and Co too low in energy beside many of their compounds, so one that has been made can seem unstable, most of all where that element is among its competing phases.", "r²SCAN can give a metal moments that are too large, or that the real one lacks, and can choose the wrong order."], "caution": "The crystal's structure or ground state is in some doubt; see the notes after the results.", "structure": {"cell": {"a": 4.135, "b": 12.441, "c": 5.776}, "sites": [["Fe", "2a", 0, 0, 0], ["Cu", "4l", 0, 0.5, 0.2488], ["Cu", "8n", 0, 0.1678, 0.2484], ["Zn", "2d", 0, 0, 0.5], ["Zn", "4i", 0, 0.3362, 0], ["Zn", "4j", 0, 0.3344, 0.5]], "relaxed_in": "r²SCAN", "starting_structure": "a calculated one from the Alexandria database"}, "values": {"anisotropy_constant_MJ_per_m3": 0.061, "anisotropy_energy_meV_per_magnetic_atom": 0.056, "easy_axis": "b", "hard_axis": "a", "direction_is_clear_of_the_k_point_error": true, "anisotropy_field_T": 0.61, "magnetic_hardness_parameter": 1.11, "bound_on_the_energy_product_kJ_per_m3": 12, "spin_magnetisation_T": 0.25, "orbital_moments_μB": {"spins along b": {"Fe": 0.054, "Cu1": 0.004}, "spins along c": {"Fe": 0.055, "Cu1": 0.005}}}, "ground_state": {"method": "r²SCAN", "program": "dft", "energy_above_hull_meV_per_atom": 57, "magnetic_order": "ferromagnetic", "kind_of_order_is_decided_in_this_method": false}, "notes_on_the_results": {"notes": ["Spin–orbit coupling is added to the collinear state by second variation. In r²SCAN the spin moments within atomic spheres are Fe 3.01, Cu1 0.04 μB.", "The easiest direction is b. Spins along c cost 0.056 meV per magnetic atom more, and along a, the hardest, 0.084. The barrier between the first two is K = 0.061 MJ/m³, to within about 0.004 from the k-points and how they are summed.", "In meV per magnetic atom, the energy along c less that along b is made of +0.052 from spin–orbit coupling in second variation with smearing, +0.005 from removing the smearing and −0.001 from the dipolar fields between the atoms (without a sample's shape). Half the change in each element's spin–orbit energy is Fe +0.028, Cu +0.017, Zn +0.006. That splits what two elements cause together equally between them, and would add up to the first part if second order were exact.", "Orbital moments are means over a site's atoms, projected on orthogonalised (Löwdin) atomic orbitals, in second variation, and positive where parallel to the atom's spin.", "The dipolar part is summed over the spin density of the run without spin–orbit coupling. It leaves out each atom's field on itself, taking an atom to be all the points that lie nearest to it. With touching spheres as the atoms, it would be +0.000 meV per magnetic atom, in place of −0.001.", "In its projected form, r²SCAN sees the spin density only along the direction that is being tested, so a tilt of the spins away from that direction has no exchange field.", "The finest k-mesh has 2,520 points. The directions' energies are summed on it by tetrahedra, which have no smearing but converge more slowly with the k-mesh. The density, the spin and orbital moments and the elements' shares have a Gaussian smearing of 0.1 eV. The PAW data and the cutoff, of 561 eV, are the defaults of the DFT code.", "The remaining notes are on the crystal's structure and ground state.", "The crystal's relaxation moved far from the starting structure.", "The magnetic order is undecided, since the states that were compared may fill their orbitals differently."]}, "run_times": {"this_property": ["r²SCAN single point (12 atoms, 315 k-points, spin-polarised): 18 s on 8 vCPUs (Intel Xeon).", "NumPy and SciPy, dipolar sum over the spin density: 4 s on 8 vCPUs (Intel Xeon).", "r²SCAN single point with force-theorem magnetic anisotropy, continued from the converged state (12 atoms, 315 k-points, 2,520-point k-mesh for the non-self-consistent bands, spin-polarised): 2.9 min on 8 vCPUs (Intel Xeon).", "Together these used 26 vCPU-minutes."]}}